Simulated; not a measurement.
{"property": "how strain changes a hop's barrier", "host": "bixbyite Sc2O3", "formula": "Sc2O3", "defect": "Ga on a site of Sc paired with a vacancy of Sc", "symbol": "Ga_Sc–v_Sc", "method": "Plane-wave PAW DFT, in a supercell of 160 sites with one k-point away from Γ, Gaussian smearing of 0.01 eV and no symmetry, at 0 K and without vibrations, dispersion or spin–orbit coupling. The starts are the lowest form and the highest saddle of the lowest path for long-range travel that a search with elastic bands had found in r²SCAN, without strain and with an older build. That path keeps the vacancy within 4.8 Å of the guest. r²SCAN relaxed the atoms to 0.005 eV/Å without strain, and to 0.01 at each strain of the series. The saddle, to twice those forces, came from a minimum-mode search that tested its curvature and order once but not its ends, and was mostly followed by relaxations across that mode and our own Newton steps along it. HSE06 and PBEsol each moved the atoms again, without strain. Each method has its own lattice and elastic constants, and its cutoff's middle is 570 eV in r²SCAN, 510 eV in HSE06 and 510 eV in PBEsol. Each relaxed cell was searched for lower electronic states. A strained one starts from the unstrained structure and magnetic order, so another form may come lower under strain. Dipoles come from the stress less the perfect supercell's, averaged over the defect's own symmetry. Charged formation energies have Kumagai and Oba's correction, with r²SCAN's static permittivity and its slope in the strain. Their dipoles take the band edge's own slope, in place of the program's estimated offset. A barrier is a plain difference of energies.", "known_error": "This kind missed its check against measurements. The main methods missed five measured migration volumes, all small, by 93% of their mean size on average. Only one was in a host with a gap, germanium, where r²SCAN has the right sign but over twice the size. No saddle's anisotropy was checked. A migration volume can depend on the supercell's size, mostly in oxides and Ge. In r²SCAN a larger supercell changed 13 of 77 migration volumes by over 10% and 0.5 Å³, with a median of 19% among those. Ten of them were among the 32 in oxides, and two among the five in Ge.", "definitions": "Strain and stress are positive in tension. The conventional cell's a lies along x and its b in the plane of x and y, and tensors are listed as xx, yy, zz, yz, xz and xy. The elastic dipole is minus the formation energy's slope in the strain, with the atoms' chemical potentials fixed. The relaxation volume is that energy's slope in the pressure, where 1 Å³ is 6.24 meV/GPa. It's the crystal's change of volume at a fixed number of sites. An atom's listed neighbours are only its nearest, and may leave out bonds that are over about a tenth longer. So these volumes and the series leave out the new site that a vacancy's atom may take elsewhere, which its formation volume and enthalpy would include. A charged defect's values depend on where its electrons go, and have the Fermi level tied to the valence band's top unless they name the conduction band. Where a strain splits either edge, dipoles and slopes take its mean. The barrier is the saddle's energy over the lowest form's, which needn't lie beside it, and leaves out the defect's formation. The migration dipole is the saddle's less the mean over the lowest form's orientations, and a positive migration volume means that pressure raises the barrier. Under biaxial strain the crystal is a film on the named plane with a free face, and under uniaxial stress a bar along the named direction with free sides, both by linear elasticity. Planes or directions that are alike in r²SCAN are listed apart where another method tells them apart. They may be alike only by chance. Otherwise that method's state has less symmetry, or a slight distortion was averaged away in r²SCAN, and then which of them is singled out is arbitrary. Slopes are for the printed orientation under each equivalent plane or direction. The series takes at each sign the one that lowers the energy most, as if the defect could turn, and does so for the form and the saddle separately, so it gives the easiest copy of this hop, which needn't be enough for long-range travel. The barrier's slopes hold only while a strain splits the lowest form's orientations by less than kT.", "notes": ["Another saddle on the path lay within 0.15 eV of this one, and could become the highest under strain.", "Another form lay within 0.15 eV of the lowest, and could fall below it under strain.", "This charge needn't be the stable one at a given Fermi level."], "host_crystal": {"space_group": "Ia-3", "a_b_c_Å": {"r²SCAN": [9.834, 9.834, 9.834], "HSE06": [9.825, 9.825, 9.825], "PBEsol": [9.788, 9.788, 9.788]}, "volume_per_atom_Å3": {"r²SCAN": 11.89, "HSE06": 11.85, "PBEsol": 11.72}, "bulk_modulus_GPa": {"r²SCAN": 182, "HSE06": 182, "PBEsol": 179}, "elastic_constants_in_r²SCAN_GPa": {"C11": 288, "C12": 129, "C44": 93}, "band_gap_eV": {"r²SCAN": 4.44, "HSE06": 5.71, "PBEsol": 3.86}, "gap_under_pressure_meV_per_GPa": {"r²SCAN": 8.3, "HSE06": 8.1, "PBEsol": 6.1}}, "lowest_form": {"charge": -3, "net_spin_μB": 0, "structure_in_r²SCAN": {"point_group_within_0.1_Å": "1", "in_words": "One Ga has 5 O at 1.88 to 2.09 Å, and lies 0.15 Å from a site of Sc, which in the perfect crystal has 6 neighbours at a mean 2.12 Å. A site of Sc, which in the perfect crystal has 6 neighbours at a mean 2.12 Å, is empty, with 6 O at 2.35 to 2.54 Å from its middle. The host's other largest moves are O by 0.47 Å.", "nearest_atoms_Å": ["Ga 1.19 0.04 -1.10", "O 0.10 -1.41 -0.60", "O 0.22 0.86 -2.58", "O 0.23 1.43 -0.06", "O 2.33 -0.91 -2.44", "O 2.79 1.17 -0.36", "O 0.38 -1.16 2.49", "O -2.77 1.07 -0.30", "O -2.60 -1.62 2.22", "O -2.32 1.36 2.68"]}, "Bader_charges_and_volumes_in_r²SCAN": "Ga +1.98 e and 8.0 Å³; the perfect host's O -1.40 e and 14.1 Å³; the perfect host's Sc +2.10 e and 8.6 Å³", "elastic_dipole_eV": {"r²SCAN": [7.6, 4.9, 5.6, 0.9, 2.3, 1.8], "HSE06": [8.5, 5.9, 6.8, 0.8, 2.4, 1.7], "PBEsol": [7.8, 5.5, 6.0, 0.9, 2.2, 1.8]}, "relaxation_volume_Å3": {"r²SCAN": 5.3, "HSE06": 6.2, "PBEsol": 5.8}, "relaxation_volume_with_the_Fermi_level_at_the_conduction_band_Å3": {"r²SCAN": 1.4, "HSE06": 2.3, "PBEsol": 2.8}}, "saddle": {"charge": -3, "net_spin_μB": 0, "structure_in_r²SCAN": {"point_group_within_0.1_Å": "1", "in_words": "One Ga has 6 O at 1.89 to 2.14 Å, and lies on a site of Sc, which in the perfect crystal has 6 neighbours at a mean 2.12 Å. One Sc lies between the sites, with 3 O at 1.87 to 2.13 Å and 1 O at 2.59 Å. A site of Sc, which in the perfect crystal has 6 neighbours at a mean 2.12 Å, is empty, with 6 O at 2.16 to 2.41 Å from its middle. A site of Sc, which in the perfect crystal has 6 neighbours at a mean 2.12 Å, is empty, with 6 O at 2.10 to 2.35 Å from its middle. The host's other largest moves are O by 0.39 Å.", "nearest_atoms_Å": ["Ga -0.83 -1.21 -1.91", "Sc 0.10 0.65 1.02", "O -0.17 0.12 -0.75", "O 0.27 -2.60 -1.10", "O -1.77 -2.40 -3.22", "O -1.68 0.11 1.75", "O 0.46 -0.29 -3.21", "O -2.25 -2.02 -0.58", "O 0.49 2.36 2.23", "O 0.66 2.67 -0.50", "O -2.16 0.21 -2.80", "O 2.53 0.00 1.86", "O 0.40 -2.00 1.88", "O -2.37 2.92 1.89", "O 2.83 0.40 -0.99", "O -2.27 2.52 -1.06", "O 3.30 -2.55 -0.61"]}, "Bader_charges_and_volumes_in_r²SCAN": "Ga +2.01 e and 7.4 Å³; Sc +2.06 e and 10.1 Å³", "elastic_dipole_eV": {"r²SCAN": [0.5, 0.3, 9.2, 3.4, 0.0, 3.6], "HSE06": [1.7, 1.3, 10.5, 3.1, -0.3, 3.7], "PBEsol": [1.3, 1.4, 9.4, 3.3, 0.0, 3.5]}, "relaxation_volume_Å3": {"r²SCAN": 2.9, "HSE06": 4.0, "PBEsol": 3.6}, "relaxation_volume_with_the_Fermi_level_at_the_conduction_band_Å3": {"r²SCAN": -1.0, "HSE06": 0.0, "PBEsol": 0.6}}, "hop": {"largest_moves_between_its_ends": "Sc by (1.2, -1.5, 0.6) Å", "barrier_eV": {"r²SCAN": 2.24, "HSE06": 2.32, "PBEsol": 2.13}, "migration_dipole_eV": {"r²SCAN": [-5.5, -5.7, 3.2, 3.4, 0.0, 3.6], "HSE06": [-5.3, -5.7, 3.5, 3.1, -0.3, 3.7], "PBEsol": [-5.1, -5.0, 3.0, 3.3, 0.0, 3.5]}, "migration_volume_Å3": {"r²SCAN": -2.3, "HSE06": -2.2, "PBEsol": -2.1}, "slopes_of_the_barrier": {"meV_per_%_of_biaxial_strain": {"(0 0 1)": {"r²SCAN": 141, "HSE06": 141, "PBEsol": 128}, "(0 1 0)": {"r²SCAN": -28, "HSE06": -32, "PBEsol": -25}, "(1 0 0)": {"r²SCAN": -25, "HSE06": -24, "PBEsol": -26}}, "meV_per_%_of_strain_under_uniaxial_stress": {"[1 1 0]": {"r²SCAN": 10, "HSE06": 8, "PBEsol": 5}, "[1 -1 0]": {"r²SCAN": 98, "HSE06": 100, "PBEsol": 92}, "[1 0 -1]": {"r²SCAN": -11, "HSE06": -16, "PBEsol": -10}, "[1 0 1]": {"r²SCAN": -11, "HSE06": -9, "PBEsol": -9}, "[0 1 -1]": {"r²SCAN": 33, "HSE06": 29, "PBEsol": 31}, "[0 1 1]": {"r²SCAN": -52, "HSE06": -48, "PBEsol": -51}}}, "classical_rates_with_an_assumed_prefactor_of_1e13_per_s": {"at_400_°C": {"log10_of_hops_per_s": {"r²SCAN": -3.7, "HSE06": -4.4, "PBEsol": -3.0}, "factor_at_1_GPa_of_pressure": {"r²SCAN": 1.3, "HSE06": 1.3, "PBEsol": 1.3}, "range_of_the_methods_in_decades": 1.4}}}, "agreement_of_the_methods": "Each of the defect's volumes and slopes has 3 methods. Of the 14 that aren't close to zero, they differ on the sign of 1 (the volume of the saddle at the conduction band), and their range is a median 16% of the largest size.", "series_in_r²SCAN": {"hydrostatic_pressure": {"volume_change_%": [-1.5, 0.0, 1.5], "pressure_GPa": [2.83, 0.0, -2.64], "lowest_form": {"mean_distance_from_Ga_to_its_5_nearest_O_Å": [1.976, 1.984, 1.993], "mean_distance_from_an_empty_site_of_Sc_to_its_neighbours_Å": [2.376, 2.405, 2.433]}, "saddle": {"mean_distance_from_Ga_to_its_4_nearest_O_Å": [1.962, 1.971, 1.979], "mean_distance_from_an_empty_site_of_Sc_to_its_neighbours_less_any_that_has_left_its_site_Å": [2.245, 2.264, 2.284]}, "barrier_eV": [2.194, 2.237, 2.273]}, "biaxial_strain_on_(0 0 1)_unless_another_is_named": {"strain_%": [-2.0, -1.0, 0.0, 1.0, 2.0], "stress_GPa": [-6.42, -3.11, 0.0, 2.92, 5.64], "volume_change_per_unit_strain": 1.1, "lowest_form": {"plane": ["(1 0 0)", "(1 0 0)", null, "(0 1 0)", "(0 1 0)"], "mean_distance_from_Ga_to_its_5_nearest_O_Å": [1.966, 1.975, 1.984, 1.987, 1.992], "mean_distance_from_an_empty_site_of_Sc_to_its_neighbours_Å": [2.365, 2.385, 2.405, 2.428, 2.452]}, "saddle": {"plane": ["(0 0 1)", "(0 0 1)", null, "(0 1 0)", "(0 1 0)"], "mean_distance_from_Ga_to_its_4_nearest_O_Å": [1.945, 1.958, 1.971, 1.97, 1.961], "mean_distance_from_an_empty_site_of_Sc_to_its_neighbours_less_any_that_has_left_its_site_Å": [2.235, 2.249, 2.264, 2.28, 2.296]}, "barrier_eV": [1.997, 2.119, 2.237, 2.219, 2.176]}, "uniaxial_stress_along_[1 1 0]_unless_another_is_named": {"strain_%": [-1.0, 0.0, 1.0], "stress_GPa": [-2.34, 0.0, 2.25], "volume_change_per_unit_strain": 0.42, "lowest_form": {"direction": ["[0 1 -1]", null, "[1 0 1]"], "mean_distance_from_Ga_to_its_5_nearest_O_Å": [1.985, 1.984, 1.987], "mean_distance_from_an_empty_site_of_Sc_to_its_neighbours_Å": [2.396, 2.405, 2.414]}, "saddle": {"direction": ["[1 -1 0]", null, "[0 1 1]"], "mean_distance_from_Ga_to_its_4_nearest_O_Å": [1.97, 1.971, 1.976], "mean_distance_from_an_empty_site_of_Sc_to_its_neighbours_less_any_that_has_left_its_site_Å": [2.26, 2.264, 2.266]}, "barrier_eV": [2.165, 2.237, 2.222]}}, "run_times": ["r²SCAN relaxation and search for lower states of the perfect supercell, in the DFT code (160 atoms): 311 s on 8 vCPUs (AMD EPYC).", "r²SCAN relaxation and search for lower states, in the DFT code (159 atoms): 349 s on 8 vCPUs (AMD EPYC 9755).", "r²SCAN relaxations and searches for lower states under strain of the perfect supercell, in the DFT code, 8 runs (160 atoms): 413 to 1,122 s each on 8 vCPUs (AMD EPYC).", "r²SCAN relaxations and searches for lower states under strain, in the DFT code (159 atoms): 2,804 s on 8 vCPUs (AMD EPYC 9755).", "r²SCAN saddle search and search for lower states, in the DFT code (159 atoms): 1,147 s on 8 vCPUs (AMD EPYC 9755).", "r²SCAN saddle searches and searches for lower states under strain, in the DFT code (159 atoms): 4,105 s on 8 vCPUs (AMD EPYC 9755).", "HSE06 relaxation and search for lower states of the perfect supercell, in the DFT code (160 atoms): 33 s on one H200.", "HSE06 relaxation and search for lower states, in the DFT code (159 atoms): 35 s on one H100.", "HSE06 saddle search and search for lower states, in the DFT code (159 atoms): 40 s on one H100.", "PBEsol relaxation and search for lower states of the perfect supercell, in the DFT code (160 atoms): 114 s on 8 vCPUs (AMD EPYC).", "PBEsol relaxation and search for lower states, in the DFT code (159 atoms): 142 s on 8 vCPUs (AMD EPYC 9755).", "PBEsol saddle search and search for lower states, in the DFT code (159 atoms): 175 s on 8 vCPUs (AMD EPYC 9755)."]}